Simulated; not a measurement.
{"formula": "FeNi5", "space_group": "Cmmm", "property": "plasma frequency and Fermi velocity", "method": {"name": "r²SCAN", "program": "The DFT code and BoltzTraP2 26.3.1", "known_error": "In our tests on 28 metals, its plasma frequencies missed the measured ones by 13% in the median and were mostly too high, most of all in the magnets Fe and FeSn, at 1.7 and 2.6 times the measured."}, "notes": ["BoltzTraP2 interpolated the bands from 516 irreducible k-points. The sums over the Fermi surface are at 300 K, without spin–orbit coupling. The plasma frequency is Drude's, unscreened. All electrons are taken to have one mean free path λ, which isn't calculated. Correlations that make electrons heavier are left out.", "These are the figures of the magnetic order that is given, and can change much with that order.", "The remaining notes are on the crystal's structure and ground state.", "r²SCAN puts the magnetic metals Cr, Fe and Co too low in energy beside many of their compounds, so one that has been made can seem unstable, most of all where that element is among its competing phases.", "r²SCAN can give a metal moments that are too large, or that the real one lacks, and can choose the wrong order."], "structure": {"cell": {"a": 3.505, "b": 10.454, "c": 3.514}, "sites": [["Fe", "2a", 0, 0, 0], ["Ni", "2c", 0.5, 0, 0.5], ["Ni", "4i", 0, 0.335, 0], ["Ni", "4j", 0, 0.1676, 0.5]], "relaxed_in": "r²SCAN", "starting_structure": "a calculated one from the Alexandria database"}, "values": {"plasma_frequency_eV": 6.47, "rms_fermi_velocity_1e5_m_per_s": 5.4, "resistivity_times_mean_free_path_1e-16_ohm_m2": 8.27, "lowest_plasma_frequency_eV": 6.4, "highest_plasma_frequency_eV": 6.61, "resistivity_times_mean_free_path_along_best_axis_1e-16_ohm_m2": 7.24, "resistivity_times_mean_free_path_along_worst_axis_1e-16_ohm_m2": 9.3, "spin_polarisation_of_current_percent": 64}, "ground_state": {"method": "r²SCAN", "program": "dft", "energy_above_hull_meV_per_atom": 3, "magnetic_order": "ferromagnetic"}, "notes_on_the_results": {"notes": ["The plasma frequency is 6.61 eV along c, 6.41 along a and 6.40 along b, with a root mean square of 6.47.", "The resistivity times λ is 7.24 × 10⁻¹⁶ Ω m² along c, 8.54 along a and 9.30 along b, with a harmonic mean of 8.27.", "The mean plasma frequency is 5.87 eV for the majority spin and 2.73 eV for the minority spin, which add in squares. In these sums the two spins have 0.13 and 0.46 states per eV and atom, with root-mean-square velocities of 10.3 and 2.59 × 10⁵ m/s. With one relaxation time, the current's spin polarisation is 64%, in favour of the majority spin."]}, "run_times": {"this_property": ["r²SCAN single point with band energies, 3 runs (6 atoms, 1,344 k-points, spin-polarised): from 13 s (bands at 216 k-points) to 17 s (bands at 516 k-points) on 16 vCPUs (AMD EPYC), summing to 44 s.", "BoltzTraP2, band interpolation and Boltzmann transport, 2 runs (6 atoms): 26 s (12 bands, 216 irreducible k-points) and 30 s (14 bands, 516 irreducible k-points) on 4 vCPUs (AMD EPYC).", "Together these used 15 vCPU-minutes."]}}